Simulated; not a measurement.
{"formula": "LaCu8Zn4", "space_group": "I4/mmm", "property": "Bader charges", "method": {"name": "r²SCAN, with Bader's analysis of the density", "program": "our DFT code", "known_error": "In our tests on over 100 crystals, our DFT code's and VASP's mean charges of an element differed by 0.01 e in the median, and by about 0.3 e at most, in perchlorates, where our DFT code's match a calculation with all the electrons."}, "notes": ["Sites are numbered by element in the order of the structure's list, and are given only where an element's atoms differ by 0.05 e or more.", "A Bader charge is not an oxidation state: in a salt it's usually smaller, and in an alloy it also counts how the atoms share the space.", "Our own script averages the atoms' charges, and gives any maximum of the density on a bond between two like atoms of a non-metal or metalloid to those atoms.", "Electrons between the atoms, as in an electride, count as an atom's unless the density has a maximum there."], "structure": {"cell": {"a": 8.712, "c": 4.839}, "sites": [["La", "2a", 0, 0, 0], ["Cu", "8i", 0.3588, 0, 0], ["Cu", "8j", 0.2639, 0.5, 0], ["Zn", "8f", 0.25, 0.25, 0.25]], "relaxed_in": "r²SCAN", "starting_structure": "a calculated one from the Alexandria database"}, "values": {"mean_charges_e": {"La": 1.51, "Cu": -0.18, "Zn": -0.02}, "charges_of_unlike_sites_e": {"Cu1": -0.1, "Cu2": -0.26}, "mean_basin_volumes_Å3": {"La": 20.6, "Cu": 13.9, "Zn": 13.1}}, "ground_state": {"method": "r²SCAN", "program": "our DFT code", "energy_above_hull_meV_per_atom": 62, "magnetic_order": "none"}, "run_times": {"this_property": ["Our DFT code, r²SCAN single point with Bader charges (13 atoms, 500 k-points): 83 s on 4 vCPUs (Intel Xeon)."]}}